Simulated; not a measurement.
{"formula": "Y3BiO3", "space_group": "C2/m", "property": "point defect", "of": {"defect": "Cr on Y's site", "site": ["Y", "4i", 0.1291, 0, 0.9038]}, "method": {"name": "HSE06 supercell at one k-point, with the atoms held where r²SCAN left them after a search in PBEsol, and corrected for its size", "program": "VASP 6.6.1, with our DFT code for the band gap and the permittivities, and pydefect 0.10.1 for the correction", "known_error": "Twelve levels of V to Ni in five semiconductors, none an oxide or halide, lay 0.2 eV too near the valence band on average and up to 0.75."}, "notes": ["Only the nearest neighbours are listed, so longer bonds may be left out."], "caution": "Some of these results are doubtful; see the notes after them.", "structure": {"cell": {"a": 13.114, "b": 3.897, "c": 11.737, "beta": 118.43}, "sites": [["Y", "4i", 0.1221, 0, 0.4403], ["Y", "4i", 0.1291, 0, 0.9038], ["Y", "4i", 0.3459, 0, 0.795], ["Bi", "4i", 0.3815, 0, 0.3197], ["O", "4i", 0.0623, 0, 0.1911], ["O", "4i", 0.3108, 0, 0.5922], ["O", "4i", 0.3374, 0, 0.9857]], "relaxed_in": "r²SCAN", "starting_structure": "a guess, made by putting other elements into another crystal's structure, and relaxing or resizing it with learned potentials"}, "values": {"host_band_gap_eV": 0.71, "stable_charges": [0, -1, -2], "further_charges_may_be_stable": true, "transition_levels": [{"charges": "0/-1", "above_valence_band_eV": null, "below_conduction_band_eV": null}, {"charges": "-1/-2", "above_valence_band_eV": 0.21, "below_conduction_band_eV": 0.5}]}, "ground_state": {"method": "r²SCAN", "program": "our DFT code", "energy_above_hull_meV_per_atom": 36, "magnetic_order": "none"}, "notes_on_the_results": {"notes": ["Charges from +3 to −3 were calculated, in a supercell of 70 atoms whose images lie 11.7 Å apart. There, at one mean-value k-point, away from Γ, VASP relaxed 38 defect structures with PBEsol, and then, with r²SCAN, the best at each charge that the defect held. A relaxation stops, often at its first step in the second functional, once it is predicted to gain under 4 meV more in the first or 8 meV in the second, and that gain is counted. One that runs out of steps may have up to 50 meV left. The size correction (after Kumagai and Oba) uses a static permittivity of 21 to 29 by axis. Of two sites it is on the one that is lowest at a charge of +3, by 0.40 eV in PBEsol. Its other charges were started only there, and on another site its levels may differ.", "VASP then ran HSE06 on four of the defect's structures and on the perfect cell, with the atoms held. Those are the states that were stable in r²SCAN or might become so, with any other spin that lay lowest in PBEsol but that neither of the two could hold, and the hybrid hasn't tested any other charge. The valence-band top is the perfect cell's highest level, moved by r²SCAN's step from its k-point to the true top, and the gap of 0.7 eV is HSE06's by our DFT code. These values leave out spin–orbit coupling, which hardly changes the ground state's gap.", "As the Fermi level rises through the gap, the defect's charge goes from 0 to −1, then −2. (0/−1) isn't settled: at a charge of 0, a further hole may well be held like the one before it, but this method can't show by how much. (−1/−2) lies 0.21 eV above the valence-band top and 0.50 eV below the conduction-band bottom. It isn't known whether the defect can turn positive.", "Counting from the valence-band top, the study from r²SCAN's energies, in the same gap, has (0/−1) not settled; (−1/−2) at 0.26 eV.", "At a charge of −1, with four unpaired electrons and 83% of the atoms' spin on one Cr, it has 3 O at 2.14 to 2.56 Å and 2 Bi at 2.94 to 2.97 Å, where Y had 4 O at 2.21 to 2.43 Å (of which 1 O is now 3.58 Å away), and one O atom has moved 1.0 Å away from the defect's site. At a charge of −2, with five unpaired electrons and 91% of the atoms' spin on one Cr, it has 2 O at 2.14 Å and 2 Bi at 2.97 Å, where Y had 4 O at 2.21 to 2.43 Å (of which 2 O are now 3.22 to 3.64 Å away), and lies 0.5 Å off the site, and one O atom has moved 1.0 Å away from the defect's site.", "In HSE06 some of the charge is in a band at a charge of 0 and −3, so those are left out.", "At a charge of −1 at least one starting structure didn't settle, or rearranged the whole cell, and is left out. It didn't settle on every site, so a lower one may have been missed. Where Cr has a partly filled d or f shell, its levels are less sure, since its structures and spins come from semilocal functionals, and a hybrid too can misplace such a shell.", "These further numbers aren't settled. A state at a charge of 0 isn't counted, since some of the charge is in a band. If it is counted, then by HSE06's own states, at 0, −1, −2 and −3, (0/−1) lies 0.17 eV above the valence-band top. The energy of so spread a hole depends on the cell. At its one k-point, the perfect crystal's highest filled level lies 0.13 eV below the valence-band top, and the hole gains up to 0.10 eV by exchange with itself.", "The remaining notes are on the crystal's structure and ground state.", "In r²SCAN, a gap as narrow as this crystal's is often half the real one, or less."]}, "run_times": {"this_property": ["Our DFT code, r²SCAN single point (14 atoms, 36 k-points): 9 s on 4 vCPUs (AMD EPYC).", "Our DFT code, HSE06 single point with band energies, 2 runs (14 atoms, 81 k-points): 3.1 min (bands at 3 k-points) and 4.1 min (bands at 1 k-point) on 16 vCPUs (AMD EPYC).", "Our DFT code, r²SCAN single point with band energies (14 atoms, 100 k-points, bands at 4 k-points): 19 s on 4 vCPUs (AMD EPYC).", "Our DFT code, r²SCAN DFPT Γ-point phonons, permittivity and Born charges with their ground state (14 atoms, 108 k-points, 192-point k-mesh for the density and further k-points of its own for the field's response): 4.4 min on 16 vCPUs (AMD EPYC).", "pydefect, finite-size charge corrections, 39 runs: 2 to 3 s each on 4 vCPUs, summing to 97 s.", "Its runs, timed or not, include those on the perfect crystal, and the semilocal search for the defect's structures."]}}